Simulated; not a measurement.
{"formula": "Ba8As4OF2", "space_group": "I4/mmm", "property": "band gap", "method": {"name": "HSE06, without phonons or spin–orbit coupling, but for the values that name the coupling", "program": "dft", "known_error": "In our tests on 150 semiconductors to which it gave 1 to 4 eV, HSE06 missed the measured gap by 0.3 eV on average, and was up to about 1 eV too narrow in ionic ones."}, "notes": ["In our tests on 16 gaps under 4 eV, HSE06 with the coupling was 0.2 eV narrower than measured on average, and it can be 1 eV narrower in an ionic crystal.", "Coordinates of k are in the reciprocal axes of the conventional cell."], "structure": {"cell": {"a": 5.076, "c": 36}, "sites": [["Ba", "4c", 0, 0.5, 0], ["Ba", "4d", 0, 0.5, 0.25], ["Ba", "4e", 0, 0, 0.0855], ["Ba", "4e", 0, 0, 0.3444], ["As", "4e", 0, 0, 0.1788], ["As", "4e", 0, 0, 0.4347], ["O", "2a", 0, 0, 0], ["F", "4e", 0, 0, 0.2729]], "relaxed_in": "r²SCAN+rVV10", "starting_structure": "a calculated one from the Open Quantum Materials Database"}, "values": {"band_gap_eV": 1.21, "gap_type": "direct", "valence_top_at": "zone-boundary point k = (0, 0, 1)", "conduction_bottom_at": "zone-boundary point k = (0, 0, 1)", "least_direct_gap_eV": 1.21, "band_gap_with_spin_orbit_eV": 1.13}, "ground_state": {"method": "r²SCAN+rVV10", "program": "dft", "energy_above_hull_meV_per_atom": 30, "band_gap_eV": 0.71, "magnetic_order": "none"}, "notes_on_the_results": {"notes": ["The conduction bands are as low at Γ, to within 0.01 eV.", "The gap with spin–orbit coupling is HSE06's, less the 0.08 eV that the coupling takes from the gap in r²SCAN on this structure."]}, "run_times": {"this_property": ["HSE06 single point with band energies (15 atoms, 49 k-points, bands at 3 k-points): 36 s on 16 vCPUs (AMD EPYC).", "r²SCAN single point, 2 runs (15 atoms): 12 s (25 k-points) and 21 s (81 k-points) on 4 vCPUs (AMD EPYC).", "r²SCAN single point with band energies (15 atoms, 49 k-points, bands at 44 k-points): 14 s on 16 vCPUs (AMD EPYC).", "r²SCAN single point with band energies (15 atoms, 49 k-points, bands at 6 k-points): 18 s on 4 vCPUs (AMD EPYC).", "r²SCAN+SOC single point with band energies (15 atoms, 49 k-points, with a search for the band edges over many further k-points): 24 s on 16 vCPUs (AMD EPYC).", "Together these used 23 vCPU-minutes.", "Of these, the runs added for a study of the band edges with spin–orbit coupling (methods run: r²SCAN, r²SCAN+SOC) used 14 vCPU-minutes.", "A calculation may also rest on runs that weren't added for it."]}}